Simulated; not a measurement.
{"formula": "Sr2Pd3Al4Ge", "space_group": "P-4m2", "property": "plasma frequency and Fermi velocity", "method": {"name": "r²SCAN", "program": "The DFT code and BoltzTraP2 26.3.1", "known_error": "In our tests on 28 metals, its plasma frequencies missed the measured ones by 13% in the median and were mostly too high, most of all in the magnets Fe and FeSn, at 1.7 and 2.6 times the measured."}, "notes": ["BoltzTraP2 interpolated the bands from 252 irreducible k-points. The sums over the Fermi surface are at 300 K, without spin–orbit coupling. The plasma frequency is Drude's, unscreened. All electrons are taken to have one mean free path λ, which isn't calculated. Correlations that make electrons heavier are left out."], "structure": {"cell": {"a": 4.41, "c": 10.416}, "sites": [["Sr", "2g", 0, 0.5, 0.2455], ["Pd", "1a", 0, 0, 0], ["Pd", "2g", 0, 0.5, 0.6231], ["Al", "1c", 0.5, 0.5, 0.5], ["Al", "1d", 0, 0, 0.5], ["Al", "2g", 0, 0.5, 0.8669], ["Ge", "1b", 0.5, 0.5, 0]], "relaxed_in": "r²SCAN", "starting_structure": "a calculated one from the Alexandria database"}, "values": {"plasma_frequency_eV": 4.32, "rms_fermi_velocity_1e5_m_per_s": 5.25, "resistivity_times_mean_free_path_1e-16_ohm_m2": 15.1, "lowest_plasma_frequency_eV": 1.83, "highest_plasma_frequency_eV": 5.13, "resistivity_times_mean_free_path_along_best_axis_1e-16_ohm_m2": 10.8, "resistivity_times_mean_free_path_along_worst_axis_1e-16_ohm_m2": 75.3}, "ground_state": {"method": "r²SCAN", "program": "dft", "energy_above_hull_meV_per_atom": 114, "magnetic_order": "none"}, "notes_on_the_results": {"notes": ["The plasma frequency is 5.13 eV in the ab plane and 1.83 along c, with a root mean square of 4.32. On their own k-mesh, these sums have 0.53 states per eV and atom at the Fermi level.", "The resistivity times λ is 10.8 × 10⁻¹⁶ Ω m² in the ab plane and 75.3 along c, with a harmonic mean of 15.1."]}, "run_times": {"this_property": ["r²SCAN single point with band energies (10 atoms, 256 k-points, bands at 50 k-points): 29 s on 4 vCPUs (Intel Xeon).", "r²SCAN single point with band energies, 4 runs (10 atoms, 256 k-points): from 10 s (bands at 115 k-points) to 21 s (bands at 320 k-points) on 16 vCPUs, summing to 54 s.", "BoltzTraP2, band interpolation and Boltzmann transport, 3 runs (10 atoms, 7 bands): from 4 s (50 irreducible k-points) to 5 s (252 irreducible k-points) on 4 vCPUs (AMD EPYC), summing to 14 s.", "Together these used 17 vCPU-minutes."]}}